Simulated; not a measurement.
{"formula": "Pt2Te3", "space_group": "R-3m", "property": "surface energy and work function", "of": {"face": "(0 0 0 1)", "termination": "Te, with Pt at 1.36 Å, Te at 2.75 Å and Te at 5.38 Å beneath it as cut"}, "method": {"name": "r²SCAN+rVV10 on a slab", "program": "dft", "known_error": "In our r²SCAN tests, work functions were 0.2 eV too low on average and up to 0.7 (37 faces of 16 crystals), and five elements' mean surface energies within 21% of measurement; compounds' are untested."}, "notes": ["The surface stress is rough: in our test on one face of a metal, it went from 0.8 to 1.9 N/m with the mesh and the thickness.", "Layers, chains or molecules can stay where the learned potential left them, with forces under the limit, so the outer atoms' moves are unsure.", "The cut breaks no bond between nearest neighbours.", "The slab is bare and stoichiometric. A learned potential (PET-OMat) chose its cut and starting positions, from which r²SCAN+rVV10 relaxed it. A reconstruction may have been missed, and no other thickness was tried.", "The values leave out spin–orbit coupling."], "values": {"surface_energy_J_per_m2": 0.25, "cleavage_energy_meV_per_A2": 31.1, "work_function_eV": 4.67, "tensile_surface_stress_averaged_over_directions_N_per_m": 1.1, "outer_atoms_move_out_from_slab_middle_A": {"Te": 0.04}}, "structure": {"cell": {"a": 4.012, "c": 51.652}, "sites": [["Pt", "6c", 0, 0, 0.0513], ["Pt", "6c", 0, 0, 0.1526], ["Te", "6c", 0, 0, 0.2551], ["Te", "6c", 0, 0, 0.3584], ["Te", "6c", 0, 0, 0.4625]], "relaxed_in": "r²SCAN+rVV10", "starting_structure": "a measured one from the Crystallography Open Database", "slab": {"atoms": 10, "thickness_A": 17.2, "surface_cell": {"a": 4.01, "b": 4.01, "gamma": 120.0}}}, "ground_state": {"method": "r²SCAN+rVV10", "program": "dft", "energy_above_hull_meV_per_atom": 0, "magnetic_order": "none"}, "run_times": {"this_property": ["The learned potential PET-OMat, first guess at the structure, which DFT may not use (10 atoms): 11 s on 4 vCPUs (AMD EPYC).", "The learned potential PET-OMat, screening and relaxations of candidate slabs (at most 112 atoms, 14 faces): 4.1 min on 16 vCPUs (AMD EPYC).", "r²SCAN+rVV10 relaxation in a fixed cell (10 atoms, 81 k-points, cell with vacuum, 3 steps): 14 s on 16 vCPUs (AMD EPYC).", "r²SCAN+rVV10 single point (10 atoms, 196 k-points, cell with vacuum): 43 s on 4 vCPUs (AMD EPYC).", "r²SCAN+rVV10 single point (10 atoms, 784 k-points): 37 s on 16 vCPUs (AMD EPYC).", "Together these used 83 vCPU-minutes."]}}